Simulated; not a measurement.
{"formula": "K2Zr(IO3)6", "space_group": "R-3", "property": "band gap", "method": {"name": "HSE06, without phonons or spin–orbit coupling, but for the values that name the coupling", "program": "dft"}, "notes": ["HSE06's band edges were sought on its k-mesh, at points where the ground state's bands lie at or near their edges, and where its own levels pointed to a narrower gap. So a place that symmetry doesn't fix is usually taken from those bands, and is only rough.", "The change that spin–orbit coupling makes to the gap is from HSE06 made self-consistent with it.", "Coordinates of k are in the reciprocal axes of the conventional cell."], "values": {"band_gap_eV": 4.74, "gap_type": "indirect", "valence_top_at": "Γ", "conduction_bottom_at": "zone-boundary point k = (0, 1, 0.5)", "least_direct_gap_eV": 4.97, "least_direct_gap_at": "near k = (0.33, 0.5, 0.08)", "band_gap_with_spin_orbit_eV": 4.69, "least_direct_gap_with_spin_orbit_eV": 4.89}, "structure": {"cell": {"a": 11.453, "c": 11.488}, "sites": [["K", "6c", 0, 0, 0.3277], ["Zr", "3a", 0, 0, 0], ["I", "18f", 0.0094, 0.3936, 0.7814], ["O", "18f", 0.0498, 0.5772, 0.3555], ["O", "18f", 0.0538, 0.1625, 0.1115], ["O", "18f", 0.0738, 0.552, 0.1166]], "relaxed_in": "r²SCAN", "starting_structure": "a calculated one from the Materials Cloud three-dimensional crystals database, as copied in the data set Massive Atomic Diversity"}, "ground_state": {"method": "r²SCAN", "program": "dft", "energy_above_hull_meV_per_atom": 0, "band_gap_eV": 3.86, "band_gap_with_spin_orbit_eV": 3.81, "magnetic_order": "none"}, "notes_on_the_results": {"on_the_method": {"known_error": "In our tests on crystals other than halides to which it gave 4 to 6 eV, HSE06 missed 14 measured band gaps by 0.4 eV on average, nearly always too narrow, and 28 edges of absorption by as much, either way."}}, "run_times": {"this_property": ["HSE06 single point with band energies, 2 runs (27 atoms, 3×3×3 k-mesh): 40 s (bands at 2 k-points) and 53 s (bands at 4 k-points) on 16 vCPUs (AMD EPYC).", "HSE06+SOC single point with band energies (27 atoms, 3×3×3 k-mesh, bands at 2 k-points): 12 min on 8 vCPUs (AMD EPYC).", "Together these used 2.0 vCPU-hours."]}}